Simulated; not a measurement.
{"formula": "SrCaAuAl", "space_group": "Amm2", "property": "plasma frequency and Fermi velocity", "method": {"name": "r²SCAN", "program": "The DFT code and BoltzTraP2 26.3.1", "known_error": "In our tests on 28 metals, its plasma frequencies missed the measured ones by 13% in the median and were mostly too high, most of all in the magnets Fe and FeSn, at 1.7 and 2.6 times the measured."}, "notes": ["BoltzTraP2 interpolated the bands from 713 irreducible k-points. The sums over the Fermi surface are at 300 K, without spin–orbit coupling. The plasma frequency is Drude's, unscreened. All electrons are taken to have one mean free path λ, which isn't calculated. Correlations that make electrons heavier are left out."], "structure": {"cell": {"a": 4.471, "b": 4.537, "c": 11.553}, "sites": [["Sr", "2a", 0, 0, 0], ["Ca", "2b", 0.5, 0, 0.2888], ["Au", "2b", 0.5, 0, 0.596], ["Al", "2a", 0, 0, 0.7079]], "relaxed_in": "r²SCAN", "starting_structure": "a calculated one from the Alexandria database"}, "values": {"plasma_frequency_eV": 4.33, "rms_fermi_velocity_1e5_m_per_s": 5.08, "resistivity_times_mean_free_path_1e-16_ohm_m2": 14.5, "lowest_plasma_frequency_eV": 2.65, "highest_plasma_frequency_eV": 5.51, "resistivity_times_mean_free_path_along_best_axis_1e-16_ohm_m2": 9.58, "resistivity_times_mean_free_path_along_worst_axis_1e-16_ohm_m2": 33.7}, "ground_state": {"method": "r²SCAN", "program": "dft", "energy_above_hull_meV_per_atom": 77, "magnetic_order": "none"}, "notes_on_the_results": {"notes": ["The plasma frequency is 5.51 eV along a, 4.34 along b and 2.65 along c, with a root mean square of 4.33. On their own k-mesh, these sums have 0.82 states per eV and atom at the Fermi level.", "The resistivity times λ is 9.58 × 10⁻¹⁶ Ω m² along a, 13.8 along b and 33.7 along c, with a harmonic mean of 14.5."]}, "run_times": {"this_property": ["r²SCAN single point with band energies, 4 runs (4 atoms, 420 k-points): from 15 s (bands at 112 k-points) to 29 s (bands at 320 k-points) on 4 vCPUs (AMD EPYC), summing to 88 s.", "r²SCAN single point with band energies (4 atoms, 420 k-points, bands at 713 k-points): 9 s on 16 vCPUs (AMD EPYC).", "BoltzTraP2, band interpolation and Boltzmann transport, 3 runs (4 atoms, 4 bands): from 5 s (112 irreducible k-points) to 8 s (713 irreducible k-points) on 4 vCPUs (AMD EPYC), summing to 19 s.", "Together these used 9.5 vCPU-minutes."]}}